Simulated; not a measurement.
{"formula": "TlBe2(BO3)F2", "space_group": "R32", "property": "lattice thermal conductivity", "of": {"temperature_K": 300}, "method": {"name": "the phonons' Boltzmann equation with three-phonon, four-phonon and isotope scattering, and wave-like tunnelling between branches, on forces from r²SCAN", "program": "The DFT code, phono3py 4.13 and FourPhonon 1.3, with our own scripts for the force constants", "known_error": "In our tests near 300 K, some in PBEsol, crystals that were too anharmonic for this method or had imaginary modes came out at 0.3 to 4 times the measured value."}, "notes": ["Wavevectors q are in the reciprocal axes of the conventional cell.", "The vibrations are calculated without spin–orbit coupling, which can shift them with such heavy atoms.", "The remaining notes are on the crystal's structure and ground state.", "The gap in r²SCAN is typically 20 to 30% too narrow, by our tests.", "With spin–orbit coupling a gap in r²SCAN is usually too narrow, so it needn't be nearer the real one than the gap without."], "caution": "Some of these results are doubtful; see the notes after them.", "structure": {"cell": {"a": 4.439, "c": 19.669}, "sites": [["Tl", "3a", 0, 0, 0], ["Be", "6c", 0, 0, 0.195], ["B", "3b", 0, 0, 0.5], ["O", "9e", 0.3088, 0, 0.5], ["F", "6c", 0, 0, 0.273]], "relaxed_in": "r²SCAN", "starting_structure": "a measured one from the Crystallography Open Database"}, "values": {"conductivity_W_per_m_K": null}, "ground_state": {"method": "r²SCAN", "program": "dft", "energy_above_hull_meV_per_atom": 0, "magnetic_order": "none"}, "notes_on_the_results": {"notes": ["The conductivity isn't settled, since the calculation gives its phonons a mean width of 9.1% of their frequencies, which is too wide for the method, whose limit is 8%. That width may be the method's error, since the crystal has stiff bonds, with phonons up to 1405 cm⁻¹, and where such bonds swing, as in a molecular ion, this method can overstate four-phonon scattering. Without four-phonon scattering, whose calculated rates are unsure once they are so high, the mean width would be 5.3%. The fitted force constants give no imaginary phonon.", "The solution itself came to 2.60 W/(m K), as a mean over directions. That and the figures below may be far off, and count as no values. In our tests, crystals that were too anharmonic mostly came out at 0.4 to 0.9 times their measured conductivities, but CuI at 4 times. The force constants were fitted to the forces in 158 randomly displaced supercells, with Born charges found by perturbation theory with r²SCAN.", "By direction, the solution came to 3.60 W/(m K) in the plane of a and b, and 0.59 along c.", "The heat capacity is 2.10 MJ/(m³ K). In displacements as large as classical thermal motion's, the cubic forces are 14% of the harmonic ones. The strongest bonds set that figure, which says little of a loosely held atom. Over all the modes, most of which carry little heat, the phonons' widths are on average 9.1% of their frequencies, and would be 5.3% without four-phonon scattering. Four-phonon collisions make 23% of the scattering of those that carry the heat.", "Half of the heat is carried by phonons below 369 cm⁻¹, and nine tenths below 589, in a spectrum that reaches 1405 and whose widest gap runs from 1067 to 1303. Half is carried by free paths of over 4.0 nm, in modes that hold 6.2% of the heat capacity. Half is carried by phonons that are faster than 4.0 km/s, and half by those that live longer than 1.1 ps. These medians follow whichever modes still carry the heat, so more scattering can raise them. Those figures are of the mean over directions. In the worst one, half of the heat is carried by modes that hold 1.5% of the heat capacity, and the carriers' velocities have a median component that way of 1.4 km/s, and their lifetimes a median of 1.4 ps. In the best, those are 3.7%, 3.2 km/s and 1.1 ps.", "By frequency, 34% of the heat is carried below 300 cm⁻¹, and from there, in steps of 100 cm⁻¹, the shares are 19, 16, 23 and 6%, with 2% above 700. By branch, counted from the lowest at each wavevector, the first 6 carry 4, 1, 3, 1, 1 and 2%, and the other 21 together 88%.", "These are the 8 modes with the largest shares of the heat on this mesh of 1,089 wavevectors, each with its number of equivalent wavevectors, its frequency, speed and lifetime, and their joint share: branch 10 at q = (1/11, 2/11, 1), ×12, 263 cm⁻¹, 6.9 km/s, 1.1 ps, 0.9%; branch 10 at q = (1/11, 2/11, 4/3), ×12, 264 cm⁻¹, 6.9 km/s, 1.0 ps, 0.9%; branch 10 at q = (1/11, 2/11, 2/3), ×12, 262 cm⁻¹, 6.9 km/s, 1.1 ps, 0.9%; branch 10 at q = (2/11, 1/11, 4/3), ×12, 264 cm⁻¹, 7.0 km/s, 0.98 ps, 0.9%; branch 10 at q = (1/11, 2/11, 1/3), ×12, 262 cm⁻¹, 6.9 km/s, 1.0 ps, 0.8%; branch 10 at q = (2/11, 1/11, 0), ×12, 262 cm⁻¹, 6.9 km/s, 1.00 ps, 0.8%; branch 10 at q = (2/11, 1/11, 1/3), ×12, 263 cm⁻¹, 6.9 km/s, 0.98 ps, 0.8%; branch 10 at q = (2/11, 1/11, 1), ×12, 264 cm⁻¹, 7.0 km/s, 0.95 ps, 0.8%. The modes nearest Γ also stand for the longer waves that the mesh misses, so their shares, and those of the lowest frequencies, depend on the mesh. The four-phonon rates are sampled at random, so the lifetime and share of a mode that is scattered mostly that way can be far off.", "It would be 29% higher without four-phonon scattering, 1% higher with one isotope of each element, and 1% lower by relaxation times, which treat every collision as resisting the flow. Tunnelling between modes gives 14% of it, or 0.36 W/(m K), which is left out of the shares of the heat above. In grains of 100 nm, whose walls scatter every phonon, it is 2.50 W/(m K), or 96% as much. Of the heat in those grains, tunnelling aside, half is carried below 370 cm⁻¹ and nine tenths below 589, and the lowest three branches carry 7%. With the bulk crystal's tunnelling, the conductivity within such a grain is 3.47 W/(m K) along a, 3.47 along b and 0.55 along c. Tunnelling isn't calculated again for the mean values without four-phonon scattering, with one isotope of each element and in grains, but is held at 0.36 W/(m K).", "By the fitted force constants, the lowest optical mode at Γ is 45 cm⁻¹, moving the atoms mostly perpendicular to c, with 35% of its kinetic energy on O, 35% on Tl, 12% on F and 11% on Be; and the lowest mode of the waves that double the cell, at q = (0, 1/2, 1), is 25 cm⁻¹, moving the atoms mostly along c, with 79% of its kinetic energy on Tl and 14% on F. Under 40 cm⁻¹ the fit can be off by tens of cm⁻¹, and can hide a weak instability.", "At 300 K its phonons are strongly damped. Heat then also shifts their frequencies, which is left out, and can change the value by a third or more. The widths and the four-phonon share may be too high, and the conductivity too low, since the crystal has stiff bonds, with phonons up to 1405 cm⁻¹, and where such bonds swing, as in a molecular ion, this method can overstate four-phonon scattering.", "A separate calculation of its harmonic spectrum, by frozen waves, found no imaginary mode at its own wavevectors."]}, "run_times": {"this_property": ["Drawing of randomly displaced supercells: 2 s on 4 vCPUs (AMD EPYC).", "r²SCAN single point, 160 runs: from 7 s (27 atoms, 6 k-points) to 25 s (45 atoms, 2×2×2 k-mesh) on 4 vCPUs (AMD EPYC), summing to 36 min.", "r²SCAN single point, 2 runs (45 atoms, 12 k-points): 10 to 13 s each on 16 vCPUs (AMD EPYC).", "r²SCAN DFPT permittivity and Born charges with their ground state (9 atoms, 108 k-points, further k-points of its own for the field's response): 20 s on 4 vCPUs (AMD EPYC).", "phono3py and FourPhonon, phonon Boltzmann transport with three-phonon scattering and randomly sampled four-phonon processes, after a fit of force constants to given forces (9 atoms, 1,089 three-phonon q-points): 3.9 min on 16 vCPUs (Intel Xeon).", "Together these used 3.6 vCPU-hours."]}}